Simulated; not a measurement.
{"material": "amorphous SiSnO₄ on GaN", "family": "amorphous insulators on GaN and silicon carbide", "design": {"channel": "GaN", "host": "Sn", "guest": "Si", "share": 0.5, "nitrogen": 0}, "what": "one cell of amorphous SiSnO₄", "formula": "Sn19O76Si19", "method": "Quenched from the melt with the learned potential PET-MAD, which also gave the vibrations, and relaxed with its cell in r²SCAN (our DFT code). The gap with vibrations is from one snapshot, so its difference from the gap at rest is noisy. A gap is at Γ. It passes over one filled level for every 20 anions, and up to as many empty ones that are spread over fewer than ten atoms. The optical permittivity is from r²SCAN in VASP.", "check_against_measurements": {"summary": "Barriers for holes were compared with 18 photoemission values from three groups, mostly of simple oxides on GaN. A change of insulator within one group's values was 0.63 eV off, against 1.03 eV for predicting no change, but among the metal oxides alone it was hardly better than predicting no change. Barriers for electrons failed the same check (1.6 eV off, no better than no change), and oxynitrides, the interface's own dipole and the other properties are unchecked.", "properties": {"barrier for holes": {"bar": "missed, with an error in a change of 0.63 eV, where 0.5 was allowed and predicting no change gives 1.03", "least_change_taken_as_resolved": "0.65 eV"}}, "failed": {"barrier for electrons": "an error in a change of 1.63 eV, against a bar of 0.50 and 1.60 for predicting no change"}}, "caveats": ["The hybrid's gaps of these glasses can miss those of real films by about 2 eV either way. Silica's is 9.9 eV against a measured 8.9 (Afanas'ev and Stesmans, 2000), and MgO's barriers on GaN are 2.3 eV for holes and 0.1 for electrons, against a measured 1.2 and 2.8 (Supardan and colleagues, 2019)."], "caution": "Some of these results are doubtful; see the notes after them.", "quench_ps": 14.1, "partly_crystallised": false, "density_g_cm3": 3.761, "optical_permittivity_zz": 2.648, "gap_ev": {"r2scan": 2.703, "hse06": 3.801, "dielectric_dependent_pbe0": 5.822, "dielectric_dependent_pbe0_with_vibrations": 5.552}, "cations": {"Si": {"anions_around": 4.0, "median_bond_angstrom": 1.624}, "Sn": {"anions_around": 5.053, "median_bond_angstrom": 2.001}}, "largest_force_left_ev_angstrom": 0.044, "structure_from_learned_potential": {"lattice_angstrom": [[12.011, 0.0, 0.0], [0.0, 12.011, 0.0], [0.0, 0.0, 12.011]], "sites_fractional": [["Si", 0.7922, 0.6546, 0.9016], ["O", 0.2411, 0.5341, 0.8826], ["O", 0.5824, 0.857, 0.7301], ["O", 0.2572, 0.2084, 0.5891], ["O", 0.3452, 0.213, 0.0826], ["O", 0.8531, 0.775, 0.8882], ["Si", 0.8657, 0.8597, 0.4921], ["Si", 0.5816, 0.3512, 0.2298], ["O", 0.5783, 0.4203, 0.114], ["Sn", 0.1438, 0.8017, 0.4948], ["O", 0.2673, 0.5198, 0.1069], ["O", 0.5767, 0.0618, 0.8705], ["Sn", 0.369, 0.4626, 0.8063], ["O", 0.7789, 0.1779, 0.5738], ["O", 0.3687, 0.3006, 0.7864], ["O", 0.0147, 0.2876, 0.3258], ["O", 0.6695, 0.8431, 0.1915], ["Sn", 0.0921, 0.0138, 0.0627], ["O", 0.7652, 0.6618, 0.2548], ["O", 0.9863, 0.9248, 0.9821], ["Sn", 0.4448, 0.7192, 0.3964], ["Si", 0.9349, 0.4857, 0.0014], ["O", 0.7205, 0.5813, 0.4795], ["O", 0.0203, 0.0972, 0.1816], ["Si", 0.7932, 0.3316, 0.8851], ["Sn", 0.2969, 0.6755, 0.6602], ["O", 0.2352, 0.9689, 0.1222], ["O", 0.4207, 0.8884, 0.3017], ["O", 0.7872, 0.7914, 0.577], ["O", 0.5388, 0.2586, 0.9689], ["O", 0.4247, 0.0519, 0.6936], ["O", 0.667, 0.4144, 0.3118], ["O", 0.8943, 0.7648, 0.1056], ["O", 0.7508, 0.0477, 0.1855], ["Sn", 0.558, 0.7039, 0.7997], ["Sn", 0.4606, 0.9336, 0.8293], ["O", 0.1735, 0.8597, 0.347], ["O", 0.5859, 0.6691, 0.6239], ["O", 0.3485, 0.8421, 0.711], ["Si", 0.0779, 0.1682, 0.2806], ["Si", 0.5694, 0.3881, 0.9837], ["O", 0.731, 0.654, 0.025], ["Sn", 0.4714, 0.1182, 0.0144], ["O", 0.1428, 0.7242, 0.641], ["O", 0.8692, 0.988, 0.544], ["O", 0.4049, 0.1008, 0.2467], ["Sn", 0.3633, 0.9478, 0.5797], ["Si", 0.1967, 0.4811, 0.9967], ["O", 0.8201, 0.3609, 0.756], ["O", 0.301, 0.7171, 0.4931], ["Si", 0.6881, 0.1251, 0.2756], ["Si", 0.6826, 0.9555, 0.1155], ["Sn", 0.2739, 0.8479, 0.221], ["Sn", 0.0911, 0.4405, 0.3611], ["O", 0.8907, 0.5629, 0.9001], ["Si", 0.715, 0.7838, 0.3022], ["O", 0.4056, 0.0506, 0.4576], ["O", 0.4341, 0.3222, 0.5413], ["Sn", 0.4308, 0.2147, 0.6635], ["Sn", 0.9037, 0.21, 0.4546], ["Si", 0.8759, 0.8501, 0.9983], ["O", 0.2123, 0.3486, 0.9799], ["Sn", 0.7968, 0.4834, 0.3774], ["O", 0.1672, 0.5712, 0.2964], ["O", 0.1476, 0.1421, 0.9788], ["O", 0.4718, 0.8393, 0.5159], ["O", 0.0661, 0.5012, 0.0188], ["O", 0.829, 0.3647, 0.4955], ["O", 0.61, 0.4468, 0.6126], ["O", 0.7548, 0.2011, 0.8885], ["O", 0.2007, 0.1468, 0.3488], ["O", 0.8067, 0.8563, 0.3681], ["O", 0.5596, 0.0006, 0.0877], ["O", 0.6915, 0.4072, 0.9289], ["O", 0.4572, 0.3438, 0.2792], ["O", 0.6245, 0.2239, 0.2072], ["Sn", 0.3269, 0.2451, 0.2667], ["O", 0.2518, 0.3625, 0.3646], ["O", 0.6993, 0.628, 0.811], ["Sn", 0.7249, 0.331, 0.6284], ["O", 0.5936, 0.0438, 0.3345], ["O", 0.8987, 0.3591, 0.9677], ["O", 0.6505, 0.9923, 0.5502], ["O", 0.985, 0.8069, 0.481], ["O", 0.4867, 0.4734, 0.9203], ["O", 0.9475, 0.5201, 0.3418], ["O", 0.4159, 0.6243, 0.7663], ["O", 0.6135, 0.7625, 0.3891], ["O", 0.4942, 0.5717, 0.4569], ["O", 0.014, 0.0921, 0.3883], ["O", 0.7521, 0.0461, 0.738], ["O", 0.4926, 0.7968, 0.9186], ["Si", 0.6021, 0.5614, 0.54], ["Si", 0.4604, 0.0199, 0.3373], ["O", 0.6095, 0.2205, 0.7145], ["O", 0.1694, 0.2508, 0.1784], ["O", 0.1238, 0.4398, 0.5206], ["O", 0.3581, 0.6816, 0.2565], ["Si", 0.7604, 0.0456, 0.6033], ["O", 0.764, 0.9242, 0.0129], ["Si", 0.8184, 0.6535, 0.1286], ["Si", 0.2449, 0.6167, 0.1987], ["Sn", 0.6291, 0.8284, 0.5703], ["Si", 0.215, 0.2342, 0.0471], ["O", 0.1956, 0.9627, 0.556], ["O", 0.0185, 0.206, 0.5742], ["O", 0.3028, 0.4991, 0.6505], ["O", 0.3679, 0.0251, 0.9282], ["Si", 0.6725, 0.131, 0.8075], ["O", 0.1997, 0.7271, 0.135], ["O", 0.8811, 0.5336, 0.1178], ["Sn", 0.2744, 0.3742, 0.535], ["Sn", 0.1401, 0.1168, 0.5096], ["O", 0.7789, 0.1792, 0.3546]]}, "structure_after_r2scan": {"lattice_angstrom": [[11.952, 0.083, -0.353], [0.083, 11.687, -0.129], [-0.353, -0.129, 12.672]], "sites_fractional": [["Si", 0.7942, 0.6624, 0.9205], ["O", 0.2544, 0.5415, 0.8785], ["O", 0.5947, 0.8557, 0.7438], ["O", 0.26, 0.213, 0.5918], ["O", 0.3692, 0.2042, 0.0773], ["O", 0.8357, 0.7934, 0.9124], ["Si", 0.8545, 0.8501, 0.4955], ["Si", 0.572, 0.3719, 0.2234], ["O", 0.5772, 0.4236, 0.1066], ["Sn", 0.1327, 0.7999, 0.4911], ["O", 0.2883, 0.5265, 0.0942], ["O", 0.5891, 0.062, 0.8616], ["Sn", 0.3729, 0.459, 0.8043], ["O", 0.798, 0.1792, 0.5909], ["O", 0.3898, 0.2956, 0.7764], ["O", 0.9953, 0.2743, 0.3246], ["O", 0.6803, 0.8518, 0.1907], ["Sn", 0.0998, 0.0277, 0.0657], ["O", 0.7839, 0.6638, 0.2515], ["O", 0.9954, 0.9279, 0.9899], ["Sn", 0.4461, 0.7175, 0.3909], ["Si", 0.9551, 0.493, 0.0029], ["O", 0.7071, 0.5861, 0.4799], ["O", 0.013, 0.1065, 0.1703], ["Si", 0.8016, 0.3403, 0.8887], ["Sn", 0.3044, 0.6667, 0.6451], ["O", 0.2323, 0.956, 0.1295], ["O", 0.3949, 0.8873, 0.312], ["O", 0.7946, 0.783, 0.5872], ["O", 0.5512, 0.2655, 0.9565], ["O", 0.431, 0.0404, 0.679], ["O", 0.6681, 0.4315, 0.2979], ["O", 0.9058, 0.7742, 0.1143], ["O", 0.7341, 0.0664, 0.2187], ["Sn", 0.5595, 0.698, 0.8038], ["Sn", 0.4633, 0.9367, 0.8158], ["O", 0.1452, 0.8445, 0.3465], ["O", 0.597, 0.6674, 0.6363], ["O", 0.3626, 0.8304, 0.6968], ["Si", 0.0254, 0.1354, 0.2938], ["Si", 0.5798, 0.3972, 0.9811], ["O", 0.7431, 0.6512, 0.0376], ["Sn", 0.487, 0.1225, 0.9943], ["O", 0.147, 0.7102, 0.6215], ["O", 0.869, 0.9804, 0.5498], ["O", 0.3661, 0.1092, 0.2679], ["Sn", 0.3686, 0.924, 0.5667], ["Si", 0.2188, 0.4841, 0.986], ["O", 0.8183, 0.3746, 0.7666], ["O", 0.3115, 0.7482, 0.4959], ["Si", 0.6539, 0.1362, 0.2958], ["Si", 0.6907, 0.9721, 0.1314], ["Sn", 0.246, 0.8367, 0.2328], ["Sn", 0.0852, 0.4203, 0.3522], ["O", 0.9029, 0.5793, 0.9142], ["Si", 0.7031, 0.7731, 0.2921], ["O", 0.3827, 0.0459, 0.4627], ["O", 0.4411, 0.3128, 0.5371], ["Sn", 0.4416, 0.2079, 0.6561], ["Sn", 0.8819, 0.2041, 0.4535], ["Si", 0.8819, 0.8649, 0.0171], ["O", 0.2479, 0.3495, 0.9617], ["Sn", 0.7919, 0.4866, 0.3887], ["O", 0.1662, 0.5196, 0.2621], ["O", 0.1602, 0.1466, 0.9822], ["O", 0.5026, 0.8397, 0.5023], ["O", 0.0884, 0.4982, 0.007], ["O", 0.8267, 0.369, 0.505], ["O", 0.6135, 0.4441, 0.6117], ["O", 0.7654, 0.2062, 0.8855], ["O", 0.1495, 0.1039, 0.3474], ["O", 0.769, 0.8423, 0.3894], ["O", 0.5694, 0.0121, 0.0828], ["O", 0.7055, 0.4155, 0.9428], ["O", 0.4453, 0.3901, 0.2638], ["O", 0.5877, 0.2323, 0.2223], ["Sn", 0.3328, 0.2698, 0.2509], ["O", 0.244, 0.321, 0.3732], ["O", 0.7032, 0.6266, 0.8295], ["Sn", 0.7346, 0.3333, 0.6359], ["O", 0.564, 0.0467, 0.3414], ["O", 0.9141, 0.365, 0.9648], ["O", 0.6541, 0.9979, 0.5697], ["O", 0.9718, 0.7948, 0.4717], ["O", 0.4987, 0.4836, 0.9121], ["O", 0.9417, 0.5097, 0.3494], ["O", 0.4248, 0.6137, 0.751], ["O", 0.5882, 0.719, 0.3234], ["O", 0.4799, 0.577, 0.4783], ["O", 0.9326, 0.0754, 0.3609], ["O", 0.7705, 0.0447, 0.744], ["O", 0.4859, 0.7986, 0.905], ["Si", 0.5992, 0.5626, 0.5478], ["Si", 0.4312, 0.0228, 0.3455], ["O", 0.6207, 0.2171, 0.7111], ["O", 0.1976, 0.2833, 0.1542], ["O", 0.1405, 0.4585, 0.4972], ["O", 0.3367, 0.6707, 0.2705], ["Si", 0.7724, 0.0455, 0.616], ["O", 0.7855, 0.9569, 0.0462], ["Si", 0.8384, 0.6564, 0.1353], ["Si", 0.2389, 0.5989, 0.1928], ["Sn", 0.6399, 0.8306, 0.5981], ["Si", 0.2406, 0.2418, 0.0389], ["O", 0.1954, 0.956, 0.5533], ["O", 0.0236, 0.1965, 0.544], ["O", 0.2983, 0.4891, 0.6504], ["O", 0.3756, 0.0356, 0.907], ["Si", 0.6848, 0.1306, 0.8052], ["O", 0.1752, 0.7119, 0.1459], ["O", 0.9138, 0.5399, 0.1181], ["Sn", 0.2817, 0.3722, 0.5278], ["Sn", 0.1573, 0.1154, 0.5027], ["O", 0.7261, 0.1997, 0.3887]]}, "notes_on_the_results": {"known_limit": "Against 12 measured cases on GaN and SiC, ten of this method's conduction edges were within about 0.8 eV, as often high as low. MgO's was about 3 eV too low, and that of an oxide of Al and Ti 1.5 eV too high. So a change in the barrier for electrons between insulators was no better than predicting none. "}, "run_times": ["r²SCAN and HSE06 on the channel's crystal in our DFT code (4 atoms): 11 s on 16 vCPUs (Intel Xeon).", "melt, quench and vibrations of the glass with PET-MAD, 6 runs (114 atoms): 2,376 to 2,597 s each on 4 vCPUs (AMD EPYC).", "r²SCAN relaxation of the glass in our DFT code, 6 runs (114 atoms): 171 to 1,532 s each on 16 vCPUs (AMD EPYC, Intel Xeon).", "levels of the glass in our DFT code, once with HSE06 and twice with dielectric-dependent PBE0, 6 runs (114 atoms): 334 to 746 s each on 16 vCPUs (AMD EPYC, Intel Xeon).", "melt and quench of the insulator on the channel with PET-MAD, 10 runs (297 atoms): 1,121 to 2,163 s each on 16 vCPUs (AMD EPYC, Intel Xeon).", "r²SCAN relaxation of the stack in our DFT code, 10 runs (387 atoms): 401 to 1,126 s each on 16 vCPUs (AMD EPYC, Intel Xeon)."]}